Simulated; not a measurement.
{"formula": "Hf3TiO8", "space_group": "P-1", "property": "vacancy", "of": {"defect": "O vacancy", "site": ["O", "2i", 0.4449, 0.16, 0.8323], "charge": 0}, "method": {"name": "r²SCAN supercell, relaxed in a fixed cell", "program": "dft", "known_error": "In 25 pure metals the vacancy's energy was 0.3 eV from the measured one on average and up to 1.1 eV off, and O's in twelve oxides 0.8 eV and up to 1.9; no alloy or metallic compound was checked, and of magnetic compounds only two oxides, whose O vacancies were 0.3 and 0.9 eV too high."}, "notes": ["It is in a supercell of 96 atoms that repeats every 10.5 Å.", "In the compound the chemical potential of O is at most its element's, and wherever it is lower, the vacancy costs less by as much.", "Only the neutral defect was calculated, though in a crystal with a gap a charged one may cost less.", "An element's sites are numbered in the order in which the structure lists them.", "The values leave out spin–orbit coupling.", "The remaining notes are on the crystal's structure and ground state.", "In a wide-gap oxide of Ti, V, Nb, Ta, Mo or W, the gap in r²SCAN is typically 0 to 15% below the measured edge of absorption, by our tests."], "structure": {"cell": {"a": 5.044, "b": 5.26, "c": 10.203, "alpha": 90.66, "beta": 90.83, "gamma": 99.17}, "sites": [["Hf", "2i", 0.2154, 0.2859, 0.4804], ["Hf", "2i", 0.2183, 0.2916, 0.9786], ["Hf", "2i", 0.2201, 0.794, 0.7704], ["Ti", "2i", 0.2484, 0.7938, 0.2731], ["O", "2i", 0.0391, 0.0346, 0.6243], ["O", "2i", 0.0505, 0.0217, 0.1219], ["O", "2i", 0.0613, 0.533, 0.6248], ["O", "2i", 0.0633, 0.5293, 0.1342], ["O", "2i", 0.4273, 0.6471, 0.407], ["O", "2i", 0.426, 0.6567, 0.9168], ["O", "2i", 0.4337, 0.137, 0.3383], ["O", "2i", 0.4449, 0.16, 0.8323]], "relaxed_in": "r²SCAN", "starting_structure": "an ordered model of a disordered alloy, made by putting other elements into a structure from the Materials Project or the Crystallography Open Database and relaxing it with the learned potential PET-OMat"}, "values": {"formation_energy_with_its_atom_put_in_its_element_eV": 5.8, "the_same_with_no_atom_moved_eV": 6.23, "element_as": "O₂ molecules", "change_of_net_moment_muB": 0.0}, "ground_state": {"method": "r²SCAN", "program": "dft", "energy_above_hull_meV_per_atom": 27, "magnetic_order": "none"}, "notes_on_the_results": {"notes": ["Of the sites that DFT relaxed, the cheapest is O8.", "Relaxing moves the nearest atoms: 1 Ti by 0.25 Å outwards; 2 Hf by 0.13 Å outwards on average.", "Some of its spins oppose each other, with up to 0.5 μB on one atom. The largest moments of single atoms, up to 0.5 μB, are on 1 Ti at 1.9 Å and 1 Ti at 5.8 Å from the empty site. No start put an electron on a chosen atom, so other placements may be lower. The crystal's gap in r²SCAN is 3.32 eV, and the vacancy leaves 1.0 electrons in it, about 2.6 eV above the valence band, and 1.0 electrons in levels about 0.1 eV under the conduction band. Its empty levels lie down to about 0.1 eV under the conduction band. In so small a cell, the vacancy's energy can lie 0.5 eV from a lone one's.", "A learned potential (PET-OMat) gave DFT its first guesses, and found no other low minimum by pushing the atoms around this vacancy. Also relaxed: O7, 0.16 eV higher (its largest move is O's 0.12 Å and its highest filled level lies about 2.9 eV above the valence band); O1, 0.35 eV higher (its largest move is O's 0.12 Å and its highest filled level lies about 2.4 eV above the valence band); O3, 0.36 eV higher (its largest move is O's 0.09 Å and its highest filled level lies about 2.4 eV above the valence band); O5, 0.38 eV higher; O4 from its first guess, 0.50 eV higher; O2, 0.55 eV higher; O4 from a pushed guess, 0.68 eV higher; O6 from its first guess, 0.68 eV higher; O6 from the undistorted crystal, 0.89 eV higher."]}, "run_times": {"this_property": ["The learned potential PET-OMat, relaxations of a supercell with a vacancy (95 atoms, 8 defect positions): 5.3 min on 16 vCPUs (Intel Xeon).", "r²SCAN relaxation in a fixed cell, 14 runs (8 k-points): from 68 s (96 atoms, 5 steps) to 9.4 min (95 atoms, spin-polarised, 16 steps) on 16 vCPUs (AMD EPYC), summing to 44 min.", "r²SCAN single point, 36 runs: from 12 s (24 atoms, 72 k-points) to 4.5 min (95 atoms, 18 k-points, spin-polarised) on 16 vCPUs (AMD EPYC), summing to 76 min.", "r²SCAN single point (24 atoms, 32 k-points): 17 s on 4 vCPUs (AMD EPYC).", "Together these used 33 vCPU-hours.", "Its runs, timed or not, include those on the perfect crystal, but not any shared ones behind its element's energy."]}}